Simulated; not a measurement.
{"formula": "RhSn2", "space_group": "I4/mcm", "property": "relaxed structure and ground state", "method": {"name": "revPBE+D3", "program": "dft", "in_general": "The crystal is relaxed with density functional theory in a plane-wave PAW code, using revPBE+D3, with spin. That is revPBE, a GGA functional, with the D3(BJ) correction for dispersion forces. DFT starts from a learned potential's guess (PET-MAD or PET-OMat) where that lies near the starting structure, and from the starting structure too where the guess goes far. A few collinear magnetic orders are tried wherever a moment survives, and the relaxation keeps the starting symmetry unless such an order lowers it. All this is at 0 K, for perfectly ordered crystals, without zero-point energy, spin–orbit coupling or a Hubbard U."}, "structure": {"cell": {"a": 6.391, "c": 5.642}, "sites": [["Rh", "4a", 0, 0, 0.25], ["Sn", "8h", 0.1609, 0.6609, 0]], "relaxed_in": "revPBE+D3", "starting_structure": "a measured one from the Crystallography Open Database", "before_relaxation": {"space_group": "I4/mcm", "cell": {"a": 6.41, "c": 5.656}, "sites": [["Rh", "4a", 0, 0, 0.25], ["Sn", "8h", 0.1605, 0.6605, 0]]}}, "values": {"volume_Å3_per_atom": 19.2, "density_g_per_cm3": 9.81, "formation_energy_eV_per_atom": -0.461, "band_gap_eV": 0.0, "magnetic_order": "none"}, "measured": ["Measured at an unlisted temperature: a = 6.410 Å and c = 5.656 Å (Havinga et al., Journal of the Less-Common Metals 27, 169, 1972; COD 1523795). The relaxed volume is 0.8% smaller. In the measured cell, the relaxed fractional coordinates put every atom within 0.01 Å of its measured place."], "notes_on_the_results": {"notes": ["Relaxed RhSn₂: space group I4/mcm, 6 atoms in the primitive cell, 19.20 Å³ per atom, 9.81 g/cm³", "Neighbours: Rh has 8 Sn at 2.78 Å and 2 Rh at 2.82 Å. Sn has 4 Rh at 2.78 Å and 11 Sn at 2.91 to 3.49 Å.", "Formation energy: −0.461 eV per atom, from fcc Rh (space group Fm-3m) and white Sn (space group I4_1/amd; revPBE+D3 puts this form 96 meV per atom lower than grey Sn).", "Magnetism: no moments. No lower state came from starting with parallel spins.", "Band gap (revPBE+D3): none, so it is a metal. The density of states at the Fermi level, averaged over about 0.1 eV, is 0.37 per eV per atom."]}, "run_times": {"this_calculation": ["revPBE+D3 single point, 5 runs (6 atoms): from 4 s (72 k-points, spin-polarised) to 13 s (768 k-points) on 4 vCPUs, summing to 36 s.", "revPBE+D3 relaxation, 2 runs (6 atoms): 6 s (7×7×7 k-mesh, 5 steps) and 10 s (768 k-points, 4 steps) on 4 vCPUs (AMD EPYC).", "revPBE+D3 single point with band energies (6 atoms, 360 k-points, bands at 197 k-points): 15 s on 4 vCPUs (AMD EPYC).", "s-dftd3, D3 dispersion energies at several volumes (6 atoms): 1 s on 4 vCPUs (Intel Xeon).", "Together these used 4.5 vCPU-minutes."]}}